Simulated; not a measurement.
{"formula": "NiRuF6", "space_group": "R-3", "property": "dielectric response", "method": {"name": "r²SCAN+U (U = 2.4 eV on Ni) finite displacements for the vibrations and the Born charges, by forces and Berry phases, and HSE06 perturbation theory for the electronic permittivity, at 0 K, in its magnetic order and averaged over that order's domains", "program": "dft", "known_error": "In our tests of this method on magnetic insulators in which HSE06 gave a value, most of them with a U, the electronic permittivity was typically 5% from the measured one (12 crystals, whose mean errors reached 10%), and the static one typically 7% (15, many measured at room temperature, whose mean errors reached 21%), but no tested crystal had a moment on a 4d or 5d metal."}, "notes": ["Perturbation theory here doesn't take r²SCAN with spin, so the electronic permittivity is HSE06's, on the same structure.", "The indices and the reflectance, at normal incidence, hold well below the gap and above the vibrations, and the polarisability is by Clausius and Mossotti's relation. A single permittivity is a mean over directions, and the single index and the reflectance follow from the mean electronic permittivity. The principal indices are listed lowest first, and the birefringence is their spread.", "Tensors have x along a and y in the plane of a and b, and a Born tensor is that of the atom at its site's listed position, with a row for each direction of the field.", "The listed frequencies are harmonic, at Γ and transverse, with each degenerate set given once. Stability away from Γ wasn't calculated.", "The remaining notes are on the crystal's structure and ground state.", "r²SCAN+U can choose the wrong magnetic order, or give one to a crystal that really has none."], "caution": "Some of these results are doubtful; see the notes after them.", "values": {"static_permittivity": 5.19, "electronic_permittivity": 2.85, "ionic_permittivity": 2.34, "refractive_index": 1.69, "principal_refractive_indices": [1.676, 1.676, 1.712], "birefringence": 0.036, "reflectance_below_the_gap": 0.066, "electronic_polarisability_Å3_per_formula_unit": 8.81, "static_permittivity_tensor": [[4.97, 0, 0], [0, 4.97, 0], [0, 0, 5.63]], "electronic_permittivity_tensor": [[2.81, 0, 0], [0, 2.81, 0], [0, 0, 2.93]], "born_charges_e": [{"site": "Ni", "mean": 2.49, "tensor": [[2.37, -0.46, 0], [0.46, 2.37, 0], [0, 0, 2.72]]}, {"site": "Ru", "mean": 4.11, "tensor": [[4.07, 0.44, 0], [-0.44, 4.07, 0], [0, 0, 4.19]]}, {"site": "F", "mean": -1.1, "tensor": [[-1.11, -0.53, 0.66], [-0.54, -1.04, 0.58], [0.65, 0.58, -1.15]]}], "infrared_active_frequencies_cm-1": [196, 215, 232, 260, 358, 371, 555, 564], "permittivity_that_each_adds": [0.29, 0.34, 0.16, 0.06, 0.08, 0.22, 0.77, 0.42], "other_optical_frequencies_cm-1": [145, 243, 262, 288, 458, 626], "highest_polar_longitudinal_frequency_cm-1": 682}, "structure": {"cell": {"a": 4.946, "c": 13.698}, "sites": [["Ni", "3a", 0, 0, 0], ["Ru", "3b", 0, 0, 0.5], ["F", "18f", 0.009, 0.3608, 0.2492]], "relaxed_in": "r²SCAN+U (U = 2.4 eV on Ni)", "starting_structure": "a calculated one, made by putting other elements into a structure from the Materials Project or the Crystallography Open Database and relaxing it with the learned potential PET-OMat"}, "ground_state": {"method": "r²SCAN+U", "program": "dft", "energy_above_hull_meV_per_atom": 0, "magnetic_order": "antiferromagnetic"}, "notes_on_the_results": {"notes": ["Of the 2.34 that the ions add to the mean permittivity, 0.77 comes from the vibration at 555 cm⁻¹ (kinetic energy 77% F and 23% Ru), 0.42 from that at 564 cm⁻¹ (74% F and 26% Ru) and 0.34 from that at 215 cm⁻¹ (52% Ni and 46% F). The lowest vibration that adds 0.1 or more is at 196 cm⁻¹ (87% F and 13% Ni), and adds 0.29. The polar vibrations' mean frequency, weighted by what each adds and taken over inverse squares, is 306 cm⁻¹.", "The lowest optical vibration's kinetic energy is 100% F, and the highest one's 100% F.", "Where the gap without exact exchange is narrow or closed, as it is here, HSE06's electronic permittivity can be far off.", "Whether it has a gap depends on its magnetic state, since it is a metal in at least one other that was tried.", "The structure's symmetry forbids piezoelectricity.", "For comparison, the crystal was relaxed again and calculated wholly in PBEsol, with a U of 6.2 eV on Ni and 3.5 eV on Ru. Its volume there is 1.7% larger. Its gap on the k-mesh is then 1.73 eV. That gives a mean electronic permittivity of 3.08 and a static one of 5.54, with the lowest vibration at 134 cm⁻¹. That relaxation, and any run in PBEsol with phonons or Berry phases, count in this record's times, but not in its values.", "The remaining notes are on the crystal's structure and ground state.", "In its magnetic order, a distortion strains the crystal by up to 0.8% and shifts atoms by up to 0.02 Å, which is averaged out in the structure that is given.", "The crystal has moments on Ru, which has no U, and in our tests on such compounds the gap in r²SCAN+U was typically a third of HSE06's.", "The ground state leaves out spin–orbit coupling, which is strong on Ru, and can change or remove the moments, and with them the order and any gap."]}, "run_times": {"this_property": ["r²SCAN+U finite-difference Γ-point phonons with their ground state (16 atoms, 200 k-points, spin-polarised): 7.7 min on 16 vCPUs (AMD EPYC).", "r²SCAN+U single point with Berry-phase polarisation, 25 runs (16 atoms, 280 k-points, spin-polarised): 21 s to 2.0 min each on 16 vCPUs, summing to 24 min.", "HSE06 single point (16 atoms, 48 k-points, spin-polarised): 34 s on 16 vCPUs (AMD EPYC).", "HSE06 DFPT permittivity and Born charges with their ground state (16 atoms, 48 k-points, further k-points of its own for the field's response, spin-polarised): 8.6 min on 32 vCPUs (Intel Xeon).", "PBEsol+U single point, 4 runs (16 atoms, spin-polarised): from 10 s (24 k-points, light settings) to 18 s (60 k-points) on 4 vCPUs (AMD EPYC), summing to 53 s.", "PBEsol+U single point (16 atoms, 200 k-points, spin-polarised): 19 s on 16 vCPUs (AMD EPYC).", "PBEsol+U search for the lowest filling of the orbitals, 2 runs (16 atoms, 18 k-points, spin-polarised, light settings): 9 to 66 s each on 4 vCPUs (AMD EPYC).", "PBEsol+U relaxation (16 atoms, 60 k-points, spin-polarised, 7 steps): 20 s on 16 vCPUs (AMD EPYC).", "PBEsol+U single point with band energies, 3 runs (16 atoms, 200 k-points, spin-polarised): from 18 s (bands at 45 k-points) to 28 s (bands at 191 k-points) on 16 vCPUs (AMD EPYC), summing to 69 s.", "PBEsol+U DFPT Γ-point phonons, permittivity and Born charges with their ground state (16 atoms, 72 k-points, further k-points of its own for the field's response, spin-polarised): 2.2 min on 16 vCPUs (AMD EPYC).", "Together these used 14 vCPU-hours."]}}